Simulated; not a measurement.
{"formula": "La2TaIr4Ge3", "space_group": "P-4m2", "property": "Mössbauer parameters", "of": {"nucleus": "193Ir"}, "method": {"name": "r²SCAN", "program": "dft", "known_error": "These runs use's own PAW data, which differ from the ground state's."}, "notes": ["Spin–orbit coupling is left out, which can move the gradients at and beside Ta and Ir. In our tests it moved some heavy elements' by next to nothing, and Bi's in Bi₂Se₃ by over half."], "values": {"sites": {"Ir1": {"isomer_shift_mm_per_s": -0.38, "quadrupole_splitting_mm_per_s": 1.46, "Vzz_1e21_V_per_m2": 9.44, "asymmetry": 0, "Vzz_axis": "along c"}, "Ir2": {"isomer_shift_mm_per_s": -0.48, "quadrupole_splitting_mm_per_s": 0.73, "Vzz_1e21_V_per_m2": 4.75, "asymmetry": 0, "Vzz_axis": "along c"}, "Ir3": {"isomer_shift_mm_per_s": 1.21, "quadrupole_splitting_mm_per_s": 5.69, "Vzz_1e21_V_per_m2": 35.6, "asymmetry": 0.47, "Vzz_axis": "at right angles to c"}}, "mean_isomer_shift_mm_per_s": 0.39}, "structure": {"cell": {"a": 4.241, "c": 10.606}, "sites": [["La", "2g", 0, 0.5, 0.2573], ["Ta", "1a", 0, 0, 0], ["Ir", "1c", 0.5, 0.5, 0.5], ["Ir", "1d", 0, 0, 0.5], ["Ir", "2g", 0, 0.5, 0.8634], ["Ge", "1b", 0.5, 0.5, 0], ["Ge", "2g", 0, 0.5, 0.6261]], "relaxed_in": "r²SCAN", "starting_structure": "a calculated one from the Alexandria database"}, "ground_state": {"method": "r²SCAN", "program": "dft", "energy_above_hull_meV_per_atom": 21, "magnetic_order": "none"}, "notes_on_the_results": {"notes": ["The parameters are for atoms at rest. Velocities are for the γ ray of 73 keV. The splitting has the sign of eQVzz, for the ground level's tabulated quadrupole moment Q of +751 mb (Stone, IAEA, INDC(NDS)-0833, 2021). A site's number counts its element's sites in the structure's order.", "By Löwdin's projections in the DFT code, Ir1's d orbitals hold 8.08 electrons, and dxy + dx²−y² − (dxz + dyz)/2 − dz² is −0.20, with z along the axis of Vzz; Ir2's d orbitals hold 8.06 electrons, and dxy + dx²−y² − (dxz + dyz)/2 − dz² is −0.18, with z along the axis of Vzz; Ir3's d orbitals hold 8.03 electrons, and dxy + dx²−y² − (dxz + dyz)/2 − dz² is +0.07, with z along the axis of Vzz. These counts move charge from anions to cations, so they compare only between sites with like neighbours, and to about 0.03 electron. A positive imbalance makes Vzz more positive, but uneven p orbitals, which aren't counted, often outweigh it.", "The isomer shift is against Ir metal, from the density at the nucleus by a straight line that is fitted to the measured shifts of 7 sites. So few sites make the known error itself unsure, and five of them are complex ions, which we calculated in salts of our own choice."]}, "run_times": {"this_property": ["r²SCAN single point with electric field gradients (10 atoms, 2,000 k-points): 4.2 min on 4 vCPUs (Intel Xeon).", "r²SCAN single point with electric field gradients on a coarser k-mesh as a check (10 atoms, 968 k-points): 2.8 min on 4 vCPUs (Intel Xeon).", "r²SCAN single point (10 atoms, 432 k-points): 61 s on 4 vCPUs (Intel Xeon).", "Together these used 32 vCPU-minutes."]}}